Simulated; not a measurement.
{"formula": "ZnNiSnO4", "space_group": "Imma", "property": "lattice thermal conductivity", "of": {"temperature_K": 600}, "method": {"name": "the phonons' Boltzmann equation with three-phonon, four-phonon and isotope scattering but none by spins, and wave-like tunnelling between branches, on forces from r²SCAN+U", "program": "The DFT code, phono3py 4.13 and FourPhonon 1.3, with our own scripts for the force constants", "known_error": "In our test of r²SCAN near 300 K on 44 crystals that are bonded in three dimensions, it lay typically 13% above single crystals' measured values and 50% above polycrystals', and one in ten was off by a factor of 2. None of those was a metal or a magnet, or held hydrogen."}, "notes": ["The conductivity is a mean over directions, for the perfect lattice as it is at 0 K, whether or not that survives to this temperature.", "The force constants were fitted to the forces in 50 randomly displaced supercells, with Born charges found by perturbation theory with PBEsol+U, on the crystal as relaxed in that, with a U of 6.2 eV on Ni.", "The forces are those of the antiferromagnetic state that was calculated, at 0 K. Heat that the spins carry is left out, and so is their scattering of phonons. That scattering would lower the lattice's part, above all where the spins are disordered. In our test at 300 K, MnF₂, MnO and MnTe, and NiO and Fe₂O₃ with a U, came out at 0.7 to 1.4 times their measured conductivities, but Cr₂O₃ at 3.4 times.", "The strongest bonds set the cubic forces' share, which says little of a loosely held atom.", "The carriers' medians are weighted by the heat that each mode carries, and that of the free path needn't be the product of the other two. These medians follow whichever modes still carry the heat, so more scattering can raise them.", "Branches are counted from the lowest at each wavevector.", "The phonons' mesh has 630 wavevectors, and a listed mode's share of the heat is that of all its equivalent wavevectors together. The modes nearest Γ also stand for the longer waves that the mesh misses, so their shares, and those of the lowest frequencies, depend on the mesh.", "Tunnelling between branches is in the conductivity, and is left out of the shares of the heat and of the medians.", "The crystal is taken as perfectly ordered, and any mixing of its elements on one kind of site, as in a solid solution, would usually lower the conductivity, and greatly if their masses differ widely.", "The heat capacity and the diffusivity too are the vibrations' alone.", "Wavevectors q are in the reciprocal axes of the conventional cell.", "The values leave out spin–orbit coupling.", "The remaining notes are on the crystal's structure and ground state.", "In our tests on oxides of divalent Mn or Ni, the gap in r²SCAN with a U was mostly too narrow, by up to 1.8 eV.", "r²SCAN+U can choose the wrong magnetic order, or give one to a crystal that really has none."], "structure": {"cell": {"a": 5.98, "b": 6.229, "c": 8.556}, "sites": [["Zn", "4e", 0, 0.25, 0.6385], ["Ni", "4c", 0.25, 0.25, 0.25], ["Sn", "4a", 0, 0, 0], ["O", "8h", 0, 0.0183, 0.2373], ["O", "8i", 0.2336, 0.25, 0.0042]], "relaxed_in": "r²SCAN+U (U = 2.4 eV on Ni)", "starting_structure": "a calculated one from the Alexandria database"}, "values": {"conductivity_W_per_m_K": 11, "conductivity_by_axis_W_per_m_K": {"a": 9.7, "b": 13, "c": 10}, "isotopically_pure_conductivity_W_per_m_K": 11, "conductivity_in_100_nm_grains_W_per_m_K": 5.9, "conductivity_by_axis_within_one_100_nm_grain_W_per_m_K": {"a": 5.1, "b": 7.2, "c": 5.5}, "frequency_below_which_heat_is_carried_in_100_nm_grains_cm-1": {"50%": 83, "90%": 216}, "percent_of_heat_by_the_lowest_three_branches_in_100_nm_grains": 74, "lattice_thermal_diffusivity_mm2_per_s": 3.2, "isochoric_heat_capacity_MJ_per_m3_K": 3.39, "heat_carriers": {"median_free_path_nm": 90, "median_speed_km_per_s": 3.4, "median_lifetime_ps": 20, "percent_of_heat_capacity_that_carries_half_the_heat": 0.41}, "frequency_below_which_heat_is_carried_cm-1": {"50%": 62, "90%": 144}, "percent_of_heat_by_frequency_cm-1": {"0 to 25": 6, "25 to 50": 31, "50 to 75": 26, "75 to 100": 18, "100 to 125": 8, "125 to 150": 2, "150 to 175": 2, "175 to 200": 2, "200 to 225": 1, "225 to 250": 1, "over 250": 4}, "percent_of_heat_by_branch": {"1": 28, "2": 35, "3": 23, "4": 3, "5": 1, "6": 1, "7 to 42": 10}, "modes_that_carry_the_most_heat": [{"branch": 2, "at": "q = (0, 0, 1/5)", "equivalent_wavevectors": 2, "frequency_cm-1": 30, "speed_km_per_s": 3.7, "lifetime_ps": 130, "percent_of_heat": 2.9}, {"branch": 3, "at": "q = (1/9, 0, 0)", "equivalent_wavevectors": 2, "frequency_cm-1": 37, "speed_km_per_s": 6.0, "lifetime_ps": 70, "percent_of_heat": 2.9}, {"branch": 2, "at": "q = (1/9, 0, 0)", "equivalent_wavevectors": 2, "frequency_cm-1": 21, "speed_km_per_s": 3.5, "lifetime_ps": 210, "percent_of_heat": 2.9}, {"branch": 3, "at": "q = (0, 1/7, 0)", "equivalent_wavevectors": 2, "frequency_cm-1": 54, "speed_km_per_s": 6.9, "lifetime_ps": 38, "percent_of_heat": 2.8}, {"branch": 2, "at": "q = (0, 1/7, 0)", "equivalent_wavevectors": 2, "frequency_cm-1": 29, "speed_km_per_s": 3.8, "lifetime_ps": 120, "percent_of_heat": 2.8}, {"branch": 1, "at": "q = (1/9, 1/7, 0)", "equivalent_wavevectors": 4, "frequency_cm-1": 35, "speed_km_per_s": 3.6, "lifetime_ps": 85, "percent_of_heat": 2.7}, {"branch": 2, "at": "q = (1/9, 1/7, 1/5)", "equivalent_wavevectors": 8, "frequency_cm-1": 46, "speed_km_per_s": 3.6, "lifetime_ps": 44, "percent_of_heat": 2.5}, {"branch": 3, "at": "q = (1/9, 1/7, 1/5)", "equivalent_wavevectors": 8, "frequency_cm-1": 81, "speed_km_per_s": 6.1, "lifetime_ps": 15, "percent_of_heat": 2.5}], "heat_capacity_weighted_anharmonic_linewidth_percent_of_frequency": 2.7, "cubic_forces_at_classical_thermal_displacements_percent_of_harmonic": 22, "four_phonon_percent_of_heat_carrying_phonons_scattering": 8, "tunnelling_percent_of_conductivity": 4}, "ground_state": {"method": "r²SCAN+U", "program": "dft", "energy_above_hull_meV_per_atom": 7, "magnetic_order": "antiferromagnetic"}, "notes_on_the_results": {"notes": ["The conductivity would be 9% higher without four-phonon scattering, and unchanged in the relaxation-time approximation.", "Our own correction for the longest sound waves, which phono3py's mesh samples poorly, gives 16% of the conductivity.", "The grains' walls are taken to scatter every phonon. The conductivity in grains includes 0.47 W/(m K) of tunnelling, which was calculated again with the walls' scattering added to the modes' widths. The values by axis within one grain include tunnelling.", "Tunnelling isn't calculated again for the mean values without four-phonon scattering and with one isotope of each element, but is held at 0.47 W/(m K).", "By the fitted force constants, the lowest optical mode at Γ is 117 cm⁻¹, with 76% of its kinetic energy on Sn and 16% on Ni; and the lowest mode of the waves that double the cell, at q = (1/2, 0, 1/2), is 74 cm⁻¹, with 53% of its kinetic energy on Sn, 19% on Zn, 17% on O and 11% on Ni. A mode can be low because its atoms are heavy, so these shares needn't show which atom is held most loosely.", "A separate calculation of its harmonic spectrum, by frozen waves, found no imaginary mode at its own wavevectors.", "The remaining notes are on the crystal's structure and ground state.", "The crystal lies 7 meV per atom above another structure of this formula, one built by analogy with a form of ZnNiGeO₄, in space group P4_122."]}, "run_times": {"this_property": ["Drawing of randomly displaced supercells: 2 s on 4 vCPUs (Intel Xeon).", "r²SCAN+U single point, 54 runs (spin-polarised): from 20 s (84 atoms, 2×2×2 k-mesh) to 2.6 min (140 atoms, 12 k-points) on 16 vCPUs (AMD EPYC), summing to 56 min.", "PBEsol+U single point (28 atoms, 36 k-points, spin-polarised): 21 s on 4 vCPUs (AMD EPYC).", "PBEsol+U single point (28 atoms, 144 k-points, spin-polarised): 17 s on 16 vCPUs (AMD EPYC).", "PBEsol+U relaxation (28 atoms, 36 k-points, spin-polarised, 5 steps): 14 s on 16 vCPUs (AMD EPYC).", "PBEsol+U single point with band energies, 2 runs (28 atoms, 144 k-points, spin-polarised): 9 s (bands at 4 k-points) and 31 s (bands at 72 k-points) on 16 vCPUs (AMD EPYC).", "PBEsol+U DFPT permittivity and Born charges with their ground state (28 atoms, 72 k-points, further k-points of its own for the field's response, spin-polarised): 2.2 min on 16 vCPUs (AMD EPYC).", "phono3py and FourPhonon, phonon Boltzmann transport with three-phonon scattering and randomly sampled four-phonon processes, after a fit of force constants to given forces (14 atoms, 630 three-phonon q-points): 5.3 min on 16 vCPUs (AMD EPYC).", "Together these used 17 vCPU-hours."]}}